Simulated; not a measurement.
{"formula": "Sr5YSe6", "space_group": "C2/m", "property": "relaxed structure and formation energy", "method": {"name": "r²SCAN+rVV10", "program": "dft"}, "notes": ["A learned potential took the relaxation's first steps, and DFT finished it. No distortion of lower symmetry was looked for, except any that an order of spins or orbitals brings, so the crystal may be unstable against one.", "The hull is built from a list of measured and predicted phases of these elements, in the same method. Most of those were relaxed by a learned potential and then loosely by DFT, which in a few left the potential's cell as it was.", "In our tests the cohesive energies of 22 transition metals missed by 0.4 eV per atom on average, and a compound carries its elements' errors in proportion.", "The states at the Fermi level are averaged over about 0.1 eV.", "A label such as Sr1 counts that element's sites, in the structure's order.", "The formation energy is relative to fcc Sr (ferromagnetic in r²SCAN+rVV10, unlike the real metal; the moments lower that metal by about 8 meV per Sr atom), hcp Y (ferromagnetic in r²SCAN+rVV10, unlike the real metal; the moments lower that metal by about 40 meV per Y atom) and trigonal Se.", "Our list of phases has no other structure of this formula, so none was compared."], "structure": {"cell": {"a": 7.519, "b": 13.007, "c": 7.511, "beta": 109.51}, "sites": [["Sr", "2a", 0, 0, 0], ["Sr", "4g", 0, 0.3302, 0], ["Sr", "4h", 0, 0.166, 0.5], ["Y", "2d", 0, 0.5, 0.5], ["Se", "4i", 0.2624, 0, 0.7423], ["Se", "8j", 0.2399, 0.3403, 0.7409]], "relaxed_in": "r²SCAN+rVV10", "before_relaxation": {"source": "a calculated one from the Alexandria database", "space_group": "C2/m", "cell": {"a": 7.581, "b": 13.123, "c": 7.58, "beta": 109.51}, "sites": [["Sr", "2a", 0, 0, 0], ["Sr", "4g", 0, 0.3306, 0], ["Sr", "4h", 0, 0.1661, 0.5], ["Y", "2d", 0, 0.5, 0.5], ["Se", "4i", 0.2627, 0, 0.7417], ["Se", "8j", 0.2396, 0.3406, 0.7408]]}}, "values": {"formation_energy_eV_per_atom": -2.306, "energy_above_hull_meV_per_atom": 24, "cohesive_energy_eV_per_atom": 4.83, "band_gap_eV": 0.0, "states_at_fermi_level_per_eV_per_atom": 0.22, "unenhanced_sommerfeld_coefficient_mJ_per_K2_per_mol_of_atoms": 0.51, "density_g_per_cm3": 4.8, "volume_Å3_per_atom": 28.85, "magnetic_order": "none", "dimensions_of_bonding": 3, "is_polar": false, "nearest_neighbours_Å": {"Y–Se": 2.94, "Sr–Se": 3.06}, "neighbours": {"Sr1": "6 Se (4 at 3.06 and 2 at 3.19 Å) [SrSe₆ octahedron, angles 85 to 95°]", "Sr2": "6 Se (2 at 3.07, 2 at 3.08 and 2 at 3.16 Å) [SrSe₆ octahedron, angles 85 to 93°]", "Sr3": "6 Se at 3.08 Å [SrSe₆ octahedron, angles 85 to 92°]", "Y": "6 Se at 2.94 Å [YSe₆ octahedron]", "Se1": "1 Y at 2.94 Å and 5 Sr (4 at 3.08 and 1 at 3.19 Å)", "Se2": "1 Y at 2.94 Å and 5 Sr at 3.06 to 3.16 Å"}, "lowest_mixture_of_other_formulas": [{"formula": "SrSe", "space_group": "Fm-3m", "share_of_atoms": 0.833, "formation_energy_eV_per_atom": -2.388, "structure_is_from": "the Materials Project"}, {"formula": "YSe", "space_group": "Fm-3m", "share_of_atoms": 0.167, "formation_energy_eV_per_atom": -2.041, "structure_is_from": "the Materials Project"}], "energy_above_that_mixture_meV_per_atom": 24}, "notes_on_the_results": {"notes": ["Through their 6 Se, Sr1 and Sr2 each share edges with 10 Sr and 2 Y, and corners with 4 Sr (Sr–Se–Sr 175°) and 2 Y. Through its 6 Se, Sr3 shares edges with 9 Sr and 3 Y, and corners with 6 Sr (Sr–Se–Sr 175°). Through its 6 Se, Y shares edges with 12 Sr, and corners with 6 Sr.", "No lower state came from starting with parallel spins.", "Its Fermi level lies about 0.7 eV above a gap of about 2.3 eV, with 1 electron between them for every 12 atoms."], "on_the_method": {"known_error": "On compounds with a large volume per atom in our tests, it missed measured formation enthalpies by 0.06 eV per atom and volumes by 1.7% on average. Its competing phases and elements may have used any of our builds. Put on one zero, their energies agreed within 0.13 meV per atom in nine of ten, but about one magnetic run in fifty ended in another state."}}, "run_times": {"relaxation_and_ground_state": ["The learned potential PET-MAD, first guess at the structure, which DFT may not use (12 atoms): 11 s on 4 vCPUs (AMD EPYC).", "r²SCAN+rVV10 single point (12 atoms, 3×3×3 k-mesh, spin-polarised): 19 s on 4 vCPUs (AMD EPYC).", "r²SCAN+rVV10 single point, 4 runs (12 atoms): from 8 s (96 k-points, light settings) to 18 s (294 k-points) on 16 vCPUs, summing to 49 s.", "r²SCAN+rVV10 relaxation (12 atoms, 5×5×5 k-mesh, 5 steps): 15 s on 16 vCPUs (AMD EPYC).", "r²SCAN+rVV10 single point with band energies (12 atoms, 135 k-points, bands at 211 k-points): 11 s on 16 vCPUs (AMD EPYC).", "Together these used 22 vCPU-minutes."]}}